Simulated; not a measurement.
{"formula": "WPt5Zn4", "space_group": "P4/mmm", "property": "orbital make-up of the electronic states", "method": {"name": "r²SCAN, with Löwdin's projections of the states", "program": "our DFT code", "known_error": "In our tests on 61 crystals, our DFT code and VASP agreed within 0.05 eV on a centre and 1 point on a share nine times in ten, but another choice of orbitals often changes a share by 10 to 60% of itself, and typically moves a centre by 0.1 eV, or by 0.3 for an early metal's d and 0.7 for a metal's p."}, "notes": ["Our DFT code projects the states on free atoms' orbitals, made orthogonal by Löwdin's method, and our own script averages over energy, so counts and shares are approximate.", "A shell's centre is the mean energy of the middle 80% of its filled states, over all its element's atoms, and its marks are the means around their 10% and 90% points. Its count includes its share of the bonds, so a formally empty shell has one too.", "In our tests against measurement (in arXiv:1505.05245 and arXiv:2007.11150), r²SCAN put the d states of Zn and Cd 1.6 to 3.2 eV too high.", "Energies are from the Fermi level, and states are counted down to −12 eV, or −17 for W 5d and Zn 3d. A shell may have gaps between its marks, so its centre is a mean and needn't be a level. Weight in a distant band can pull a mark far out, and the centre too.", "Densities of states are of both spins, and are converged to about 5%, except beside narrow peaks and in dips. Those at the Fermi level are averaged over about 0.1 eV, so beside a steep edge they take in its tail.", "The rest of the states lies in shells that aren't named, such as most elements' outer s, or in no orbital, as between the atoms. Most metals' empty p shells aren't projected on, so their neighbours' counts and shares take in part of that weight.", "These states are calculated without spin–orbit coupling, which would split Pt 5d and W 5d."], "values": {"filled_shells": {"W 5d": {"electrons_per_atom": 4.9, "centre_eV": -3.3, "lower_mark_eV": -6.4, "upper_mark_eV": -0.6}, "Pt 5d": {"electrons_per_atom": 9.2, "centre_eV": -3.72, "lower_mark_eV": -6.4, "upper_mark_eV": -1.7}, "Zn 3d": {"electrons_per_atom": 10.0, "centre_eV": -7.48, "lower_mark_eV": -8.0, "upper_mark_eV": -6.3}}, "states_at_the_fermi_level_per_eV_per_atom": 0.28, "mean_states_per_eV_per_atom_in_ranges_from_the_fermi_level": {"−1.5 to 0 eV": 0.41, "−0.3 to 0 eV": 0.3, "0 to 0.3 eV": 0.29, "0 to 1.5 eV": 0.33}, "shares_at_the_fermi_level_percent": {"Pt 5d": 35, "W 5d": 28, "Zn 3d": 1, "the rest": 36}, "states_at_the_fermi_level_per_eV_per_atom_of_its_element": {"W 5d": 0.78, "Pt 5d": 0.19, "Zn 3d": 0.008}}, "structure": {"cell": {"a": 2.807, "c": 18.274}, "sites": [["W", "1a", 0, 0, 0], ["Pt", "1d", 0.5, 0.5, 0.5], ["Pt", "2h", 0.5, 0.5, 0.1051], ["Pt", "2h", 0.5, 0.5, 0.3049], ["Zn", "2g", 0, 0, 0.2076], ["Zn", "2g", 0, 0, 0.4024]], "relaxed_in": "r²SCAN", "starting_structure": "a calculated one from the Alexandria database"}, "ground_state": {"method": "r²SCAN", "program": "our DFT code", "energy_above_hull_meV_per_atom": 18, "magnetic_order": "none"}, "notes_on_the_results": {"notes": ["Within 1.5 eV of the Fermi level the density of states, per eV and atom and averaged over about 0.1 eV, is highest (0.60) at the lower end of that range. Within 1.5 eV of the Fermi level it is lowest (0.28) at the Fermi level."]}, "run_times": {"this_property": ["Our DFT code, r²SCAN single point with density of states (10 atoms, 507 k-points, 2,116-point k-mesh for the density of states): 21 s on 16 vCPUs (AMD EPYC)."]}}